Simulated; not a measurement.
{"step": "Ti(C2H4)(CH3)Cl2* → Ti(CH3)Cl2* + C2H4*", "face": "Al₃Ti(110)", "about": "Part of a network of reactions for the thermal atomic layer deposition of Al3Ti on itself. The slab was cut from the crystal at rev-vdW-DF2's lattice (a = 3.833, c = 8.610 Å), and is 8.1 Å thick, with its lowest 57% of atoms held and Al outermost. In rev-vdW-DF2 it had the lowest surface energy of 23 endings of 9 low-index faces that aren't polar, each in its smallest cell, at chemical potentials midway between those of the film's equilibria with its two neighbouring solids. In rev-vdW-DF2's tests of this slab with Cl, CO and an adatom, a finer k-mesh than the energies' moved an energy of adsorption by up to 0.03 eV (1.9%), a wider cell (where the site was the same) by 0.007 eV (0.5%), and more held layers by 0.07 eV (4.5%), where the percentages are of those energies' mean size.", "method": "Plane-wave PAW DFT in our DFT code. rev-vdW-DF2 made the structures and vibrations, from starts that learned potentials proposed, and r²SCAN+rVV10, optB88-vdW and RPBE are single points on those structures. optB88-vdW is close kin to rev-vdW-DF2, so their agreement shows little, and RPBE has no dispersion, so it binds large fragments too weakly. A star marks what is adsorbed. Each fragment is alone in its cell on a clean face, where a film that grows is crowded and rough. Energies are electronic, with no zero-point energy unless they say so. The slab is Al66Ti18, with its lowest 48 atoms held, in a cell of 1.40 nm² by 25 Å, with a dipole correction. Its k-mesh is 2×2 shifted for structures and 3×3 shifted for energies, which are extrapolated from a Gaussian smearing of 0.2 eV. Each energy had a search for lower electronic states. rev-vdW-DF2's also tested for a magnet, and the other methods have spin only where it found one. Wavenumbers are with the slab held still, so by the reduced mass the stretch of a bond to one of its atoms is too low, by up to about half where that atom is much the lighter. Reactants and products are each at their lowest found, and apart, from runs that aren't among those timed here. Atoms count as bonded within 1.22 times the sum of their covalent radii plus 0.1 Å, and hollows of different stacking aren't told apart.", "search": "The learned potential PET-MAD began 32 scans, and refined the lowest, which it also tried at 24 other places. Another learned potential climbed from 32 copies of the lowest tops. DFT tried 2 of the lowest paths, and a lower one may exist. Moves between sites and conformers are taken to be faster than the step. One calculator jumped between all these structures, which is the likely cause of any warning on its trajectory's energy.", "known_errors": ["Against 15 barriers of small molecules on Ru, Rh, Ir and NiAl, derived from measurements (three are those of functionals that match molecular beams, one of them RPBE), the mean absolute error was 0.41 eV (46% of the mean size) in rev-vdW-DF2, 0.50 (55%) in r²SCAN+rVV10, 0.35 (39%) in optB88-vdW and 0.16 (18%) in RPBE. On average rev-vdW-DF2 put the 7 from the gas 0.56 eV (77%) too low, the 5 splittings on the surface 0.29 eV (31%) too low and the 3 recombinations 0.28 eV (22%) too high. In rev-vdW-DF2, 29 differences between them of over 0.2 eV (0.87 on average) were 58% off, and 86% had the right sign. So rev-vdW-DF2 missed our pass mark (0.2 eV and 25%, with differences under 50% off and 85% right in sign). RPBE met it. Trends between faces are barely tested. No measured case had a halogen, a precursor or a large ligand, or was on Mo or a silicide.", "In all 26 whole reactions that were checked against tabulated enthalpies (of metal halides, carbonyls and RuO₄), all four methods put the way from the gaseous precursor to the film too far uphill, by a mean 1.6 to 1.9 eV a molecule (47% to 57% of the mean size). Their spread doesn't show this error, and how it's shared among the steps is unknown.", "A random 162 steps were searched again on PET-MAD alone, about three times as hard and from another seed. In rev-vdW-DF2 its top was over 0.1 eV lower (about 14% of a typical barrier) in 24, and that much higher in 11. Only 10 of the lower ones were converged saddles that lead to the products, and those were at most 0.5 eV lower.", "As a test of the program alone, VASP made r²SCAN+rVV10 single points on the same structures for 1099 steps of smaller fragments without spin. Its barriers differed from our DFT code's by a mean 0.004 eV (0.6% of their mean size), and by at most 0.03."], "outcome": "The top is a saddle that was converged on DFT's forces, with a negative curvature along its mode. DFT relaxations from its two sides gave the structures before and after it. Those could stop at 0.05 eV/Å, so either may be a shelf and no true minimum.", "top_above_the_reactants_eV": {"rev-vdW-DF2": 0.56, "r²SCAN+rVV10": 0.65, "optB88-vdW": 0.54, "RPBE": 0.48, "range": "0.17 eV, 30% of their mean size (0.11 eV without RPBE)"}, "reaction_energy_eV": {"rev-vdW-DF2": 0.47, "r²SCAN+rVV10": 0.43, "optB88-vdW": 0.46, "RPBE": 0.39, "range": "0.08 eV, 18% of their mean size (0.04 eV without RPBE)", "signs": "agree"}, "rates": {"about": "By transition-state theory, at kT/h over the highest in free energy of the top and the two sides, with no tunnelling, diffusion or count of equivalent paths. Where two fragments meet, a constant is per site, and is to be multiplied by both coverages. The adsorbate's atoms vibrate harmonically on a rigid slab, with imaginary modes and those under 50 cm⁻¹ raised to that, which understates the entropy of what is loosely bound.", "°C": [200, 300, 400], "forward": {"rev-vdW-DF2_zero_point_change_to_the_top_eV": -0.03, "rev-vdW-DF2_prefactor_over_the_top_at_300_°C_per_s": "2.0e+13", "log10_rate_constant_per_s": {"rev-vdW-DF2": [7.6, 8.7, 9.4], "r²SCAN+rVV10": [6.6, 7.8, 8.7], "optB88-vdW": [7.9, 8.9, 9.5], "RPBE": [8.5, 9.4, 10.0], "range": [1.9, 1.6, 1.3], "range_without_RPBE": [1.3, 1.1, 0.8]}}, "backward": {"rev-vdW-DF2_zero_point_change_to_the_top_eV": -0.01, "rev-vdW-DF2_prefactor_over_the_top_at_300_°C_per_s": "6.8e+12", "log10_rate_constant_per_s": {"rev-vdW-DF2": [11.9, 12.1, 12.2], "r²SCAN+rVV10": [10.5, 10.9, 11.2], "optB88-vdW": [12.0, 12.2, 12.3], "RPBE": [11.9, 12.1, 12.2], "range": [1.5, 1.3, 1.1], "range_without_RPBE": [1.5, 1.3, 1.1]}}}, "in_rev-vdW-DF2": {"apart": {"Ti(C2H4)(CH3)Cl2*": "Ti to 4 Al and 1 Ti; C to 1 Al (×3); Cl to 1 Al (×2)", "Ti(CH3)Cl2*": "Ti to 4 Al and 1 Ti; C to 1 Al; Cl to 1 Al (×2)", "C2H4*": "C to 1 Al (×2)"}, "along_the_path": {"before": {"eV_against_the_top_on_the_structures_mesh": -0.51, "parting_Ti1–C5_Å": 2.41, "bonded": "Ti to 4 Al and 1 Ti; C to 1 Al (×3); Cl to 1 Al (×2)"}, "top": {"eV_against_the_top_on_the_structures_mesh": 0.0, "parting_Ti1–C5_Å": 3.9, "bonded": "Ti to 4 Al and 1 Ti; C to 1 Al (×3); Cl to 1 Al (×2)"}, "after": {"eV_against_the_top_on_the_structures_mesh": -0.03, "parting_Ti1–C5_Å": 4.1, "bonded": "Ti to 4 Al and 1 Ti; C to 1 Al (×3); Cl to 1 Al (×2)"}}, "at_the_top": {"bonds_to_the_slab_Å": {"Ti1–Ti(s)": [2.67], "Ti1–Al(s)": [2.71, 2.9, 2.97, 3.04], "C2–Al(s)": [1.99], "C5–Al(s)": [2.04], "C8–Al(s)": [2.17], "Cl12–Al(s)": [2.46], "Cl13–Al(s)": [2.59]}, "own_bonds_Å": {"C2–C5": 1.53, "Ti1–C8": 2.28, "Ti1–Cl12": 2.38, "Ti1–Cl13": 2.33}, "bader_charge_e": -2.3, "bader_charges_e": {"Ti1": 1.16, "C2": -0.64, "C5": -0.66, "C8": -0.73, "Cl12": -0.75, "Cl13": -0.71}, "work_function_eV": {"clean": 4.3, "with_it": 4.3}, "d_band_centre_of_the_bonded_atoms_when_clean_eV": 1.23, "largest_move_of_a_slab_atom_Å": 0.36, "wavenumbers_cm-1": "46i 60 76 83 111 125 152 154 166 172 190 228 277 304 349 394 412 468 535 558 609 630 915 957 961 1085 1171 1198 1354 1370 1384 1385 2790 2830 2896 2910 2943 2975 2995", "structure_Å": "Ti1 0.00 0.00 1.42; C2 3.61 -2.44 2.03; H3 4.26 -3.04 2.68; H4 3.44 -1.47 2.53; C5 2.30 -3.14 1.67; H6 1.54 -3.22 2.48; H7 2.51 -4.20 1.39; C8 -1.43 1.58 2.23; H9 -0.74 1.28 3.05; H10 -1.55 2.66 2.38; H11 -2.40 1.10 2.42; Cl12 -1.15 -1.81 2.45; Cl13 1.88 0.99 2.37; Ti(s) 0.16 -0.15 -1.24; Al(s) 1.57 1.99 0.01; Al(s) -1.24 -2.33 0.05; Al(s) -1.23 2.03 0.11; Al(s) 1.46 -2.27 0.03; Al(s) 4.41 -2.11 0.23"}}, "doubts": ["Some of these results are doubtful; see the notes after them."], "notes_on_the_results": {"doubts": ["Ti(CH3)Cl2* has a moment in r²SCAN+rVV10 that differs from rev-vdW-DF2's by over 2 μB, so that energy may include the slab's own magnetism."]}, "run_times": ["a search for a fragment's poses with the learned potential PET-MAD (97 atoms): 650 s on 16 vCPUs (AMD EPYC).", "a search for a step's saddles with the learned potential PET-MAD (97 atoms): 1,246 s on 16 vCPUs (AMD EPYC).", "rev-vdW-DF2 search for a saddle and its ends in our DFT code, with the learned potential PET-MAD choosing the steps (97 atoms): 604 s on 16 vCPUs (Intel Xeon).", "rev-vdW-DF2 relaxation of a slab in our DFT code (84 atoms): 22 s on 16 vCPUs (AMD EPYC).", "rev-vdW-DF2 single point on a slab in our DFT code, with a search for lower electronic states, 3 runs (84 to 97 atoms): 16 to 263 s each on 16 vCPUs (AMD EPYC, Intel Xeon).", "r²SCAN+rVV10 single point on a slab in our DFT code, with a search for lower electronic states, 2 runs (84 to 97 atoms): 87 to 424 s each on 16 vCPUs (AMD EPYC, Intel Xeon).", "optB88-vdW single point on a slab in our DFT code, with a search for lower electronic states, 2 runs (84 to 97 atoms): 23 to 47 s each on 16 vCPUs (AMD EPYC).", "RPBE single point on a slab in our DFT code, with a search for lower electronic states, 2 runs (84 to 97 atoms): 21 to 30 s each on 16 vCPUs (AMD EPYC).", "searches for saddles and their ends with a learned potential, and not DFT (97 atoms): 21 s on one shared H100.", "rev-vdW-DF2 force constants of an adsorbate by finite differences in our DFT code, 3 runs (97 atoms): 249 to 465 s each on 16 vCPUs (AMD EPYC, Intel Xeon)."]}